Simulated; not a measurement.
{"property": "adsorption energy", "adsorbate": "AcOH", "adsorbate_name": "acetic acid", "adsorbate_formula": "C2H4O2", "surface": "bare Pd(111)", "series": ["Adsorption of AcOH on the close-packed faces of bare metals, changing the metal"], "definition": "The energy of the slab with one adsorbate, less those of the relaxed clean slab and the free adsorbate, so that a negative one means binding. It has no zero-point, thermal or spin–orbit term.", "method": "Plane-wave PAW DFT, with a dipole correction and Gaussian smearing of 0.2 eV, extrapolated to none. r²SCAN+rVV10 relaxed the slabs at a cutoff of 570 eV with a shifted 2×2 mesh, and their energies are single points with a shifted 3×3 mesh. rev-vdW-DF2 and vdW-DF2 each relaxed the lowest structure and its references again, with no search of its own (so a looser form may be lower in it) and with the slab scaled to its own lattice, at 510 eV (570 for vdW-DF2). The free adsorbate is in a box, at Γ with 0.01 eV of smearing. The DFT code's cutoffs are the middle of a smooth edge, and its single points have its search for lower electronic states. The slab's runs have no spin, though r²SCAN+rVV10 would lower the clean one's free energy at this smearing by 0.43 eV by making it magnetic, which is probably an artefact.", "slab": "The slab was cut from the bulk crystal, with 4 atomic layers. The lowest 2 are held at the bulk's places. Its cell has 64 Pd, and one adsorbate on one side, which is 0.95 per nm².", "search": "The learned potential PET-MAD with D3 and another learned potential proposed poses from 240 starts and 48 further moves. DFT took a few steps in 10 trials, and went on to relax 3. The search was for the whole molecule, and didn't look for its reactions, whose products may lie much lower. Starts were put in contact, so a barrier may lie between the gas and a structure here.", "known_errors": "Against 16 measured energies of NH₃ and small organic molecules on Cu, Ag, Au and Pt, r²SCAN+rVV10 failed our check. It missed them by 0.22 eV on average (31% of their mean), always binding too strongly, and changes between like cases by 0.22 eV (42%). The other methods' errors in the energies were 11% in rev-vdW-DF2, 34% in vdW-DF2 and 55% in RPBE (4 cases). Against the RPA on its own structures, on Cu, Ru, Mo and TiN, r²SCAN+rVV10 bound molecules more strongly by 0.42 eV on average (44%, in 38 cases), and atoms and radicals by 0.45 eV (12%, in 17). rev-vdW-DF2 did so by 21% and 13%. In 70 random cases, two searches that were at least as thorough as this one differed by over 0.05 eV in five (by up to 1.2 eV, or about 50%), and in a sixth only one of them found a minimum with the molecule whole. So a lower structure is missed in a few per cent or more. In 25 cases, 1.3 to 2 times the area moved the energy by 0.02 eV on average (1%), and 0.19 at most. On ten metallic faces two more held layers moved CO's and O's energies by 0.06 eV on average (2%), and by 0.13 at most.", "adsorption_energy_eV": {"r²SCAN+rVV10": -0.88, "rev-vdW-DF2": -0.69, "vdW-DF2": -0.51}, "agreement": "The 3 functionals agree on the sign. They span 0.37 eV, or 42% of r²SCAN+rVV10's value.", "log10_of_the_desorption_rate_per_s": {"about": "Only an estimate, which takes the binding energy for the barrier. Its prefactor of 1e16 per second is assumed, and could be off by two or three powers of ten. Each 0.1 eV of error in the energy is about another, and r²SCAN+rVV10 mostly binds too strongly, so the true rate is probably higher, and may lie outside the range. A reaction may come first.", "150 °C": {"r²SCAN+rVV10": 6, "range_over_the_functionals": [6, 10]}, "300 °C": {"r²SCAN+rVV10": 8, "range_over_the_functionals": [8, 12]}}, "in_r²SCAN+rVV10": {"geometry": {"about": "A bond here is a distance within 0.4 Å of the sum of two covalent radii, or 0.3 Å with H.", "binding": "1 of its O is bonded to 1 Pd of the surface.", "bonds_to_the_surface": {"adsorbate O (which had bonds to 1 C) to surface Pd": {"ang": [2.18], "bond_index_ICOBI": [0.19]}}, "height_of_its_lowest_O_over_the_outermost_Pd_ang": 2.24, "its_most_changed_bonds_free_and_adsorbed_ang": {"C–O": [[1.356, 1.314], [1.203, 1.229]], "O–H": [[0.968, 1.002]], "C–C": [[1.496, 1.492]]}, "largest_move_in_the_slab_but_for_H_ang": {"Pd": 0.08}, "shortest_distance_to_its_periodic_images_ang": 8.87}, "parts_of_the_energy_eV": {"straining_the_slab": 0.02, "straining_the_adsorbate": 0.1, "joining_the_two_in_those_shapes": -1.0}, "rVV10's_term_within_the_whole_eV": -0.28, "bader_charges_e": {"net_on_the_adsorbate's_atoms": 0.02, "at_its_closest_bonds_before_and_after": {"adsorbate O (which had bonds to 1 C)": [-1.23, -1.2], "surface Pd": [-0.03, 0.14]}}, "dipole_of_the_free_adsorbate_debye": 1.77, "work_function_clean_and_covered_eV": [5.33, 4.4], "d_band_centre_of_the_clean_site_from_the_fermi_level_eV": {"Pd": -1.82}, "structure": {"about": "In Å, from the slab's nearest atom, with z along the outward normal.", "cell_ang": [[11.004, 0.0, 0.0], [-5.502, 9.529, 0.0], [0.0, 0.0, 28.0]], "adsorbate": ["C 0.21 0.08 4.49", "C 0.51 0.29 3.04", "O -0.24 -0.14 2.16", "O 1.63 0.93 2.81", "H 0.95 -0.60 4.90", "H -0.78 -0.33 4.61", "H 0.31 1.03 5.02", "H 1.78 1.02 1.83"], "nearest_atoms_of_the_slab": ["Pd 0.00 0.00 0.00", "Pd 2.77 0.00 -0.09", "Pd 1.38 2.40 -0.09", "Pd 4.12 2.38 -0.08", "Pd -2.77 0.00 -0.09", "Pd -1.39 -2.40 -0.09", "Pd -1.39 2.39 -0.09", "Pd 1.38 -2.40 -0.09", "Pd 1.35 0.79 -2.31", "Pd 5.50 0.00 -0.08"]}}, "as_the_other_functionals_relaxed_it": {"rev-vdW-DF2": {"lattice_longer_by_percent": 0.6, "bond_from_its_O_to_Pd_ang": 2.2}, "vdW-DF2": {"lattice_longer_by_percent": 5.1, "bond_from_its_O_to_Pd_ang": 2.35}}, "orbital_levels_from_the_vacuum_eV": {"about": "An empty level within 1.2 eV of the vacuum is left out.", "r²SCAN+rVV10": {"free_adsorbate": {"highest_filled": -6.82}}}, "runs_below": "They are those on the slab with its adsorbate, and any that ran out of memory. The references' had like inputs, and are left out with their warnings. The first steps were stopped after six on purpose, which the DFT code can call a failure.", "run_times": ["relaxations with a learned potential, and not DFT (72 atoms): 29 s on one shared H100.", "search for poses with the learned potential PET-MAD-S 1.6.0 and D3 (72 atoms): 1,143 s on 16 vCPUs (AMD EPYC).", "r²SCAN+rVV10 first steps from several poses in the DFT code, 3 runs (72 atoms): 507 to 1,181 s each on 8 vCPUs (AMD EPYC).", "r²SCAN+rVV10 relaxation, 3 runs (72 atoms): 310 to 865 s each on 8 vCPUs (AMD EPYC).", "r²SCAN+rVV10 single point (72 atoms): 791 s on 8 vCPUs (AMD EPYC).", "rev-vdW-DF2 relaxation (72 atoms): 405 s on 8 vCPUs (AMD EPYC).", "rev-vdW-DF2 single point (72 atoms): 218 s on 8 vCPUs (AMD EPYC).", "vdW-DF2 relaxation (72 atoms): 631 s on 8 vCPUs (AMD EPYC).", "vdW-DF2 single point (72 atoms): 73 s on 16 vCPUs (AMD EPYC)."]}